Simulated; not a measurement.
{"what": "The passage of one Co atom through monolayer h-BN with a six-atom hole (one ring).", "series": ["Metals through monolayer h-BN with a six-atom hole (one ring) (the metal changes)", "Co through openings in monolayer h-BN (the opening changes)", "Co through sheets with a six-atom hole (one ring) (the sheet changes)"], "method": "Plane-wave PAW DFT in our DFT code, with a smooth cutoff about 510 eV, Gaussian smearing of 0.01 eV, a dipole correction and a search for lower electronic states at each minimum and top. Structures, and every value that names no other method, are from r²SCAN+rVV10 on Γ alone, at its own lattice constant. The values of HSE06+rVV10, rev-vdW-DF2, RPBE are single points at those structures, and not their own minima or saddles. HSE06's rVV10 has our DFT code's own fitted damping. RPBE has no dispersion. The periodic cell is neutral, with one guest, and the sheet free-standing, with no substrate, metal film or field. Energies are static, with no zero-point or thermal terms, and with collinear spin and no spin–orbit coupling.", "search": "The learned potential PET-MAD-S 1.6 proposed the structures: it dropped the atom on up to ten spots of each face (or of one, where they're alike) and put it at 16 random places in the sheet, all within 3.5 Å of the defect's middle. The minima and tops given here were then relaxed in r²SCAN+rVV10, with every atom free and the cell fixed, the tops by a climbing elastic band. The atom was also dropped into the widest channel in r²SCAN+rVV10 itself. The path is the lowest over all those hops, which may be joined through copies by symmetry. Hops that looked far lower than the highest weren't climbed. No path was tried on which the atom stays behind in place of one of the sheet's, so a lower route may exist.", "lab_check": "The barriers are unchecked, as we found no measured one for a metal's passage through a known opening. Against related measurements, mostly on supported sheets or bulk crystals, r²SCAN+rVV10 missed two of our marks. Taking a top under the free atom's energy plus 0.3 eV as passable, it gave 4 of 5 reported outcomes (3 of them inferred with DFT's help), but not the only one that was blocked, Au at bilayer silica. For K on graphene it gave a binding 46% (0.46 eV) stronger, and a height just over 7% lower, than those on graphite, against marks of 25% and 7%. It met our marks on 6 bond lengths in graphene's holes (1.2% off on average; 4 are EXAFS fits of N-doped carbon powders) and on adatoms' sites and magnetism (5 of 6 right, but not Co's site).", "known_errors": "The search can miss a lower path or minimum. A second one, with other random starts and twice the effort, moved 5 of 58 random cases' barriers by over 0.1 eV: one down by 0.4 eV (53%), and four up by 8 to 14%. Another learned potential led DFT to a barrier over 0.1 eV lower in 2 of 27 (by 4 to 5%), and to such a deeper minimum in 1 of 28 (by 7% of its binding). Cells about twice as large moved 10 barriers by 0.05 eV on average (1.5% of their mean, but 45% of the smallest), and their binding energies by up to 7%, though the cases that depend most on the k-mesh weren't among them. In 4 cases VASP, on the same structures, differed by up to 0.02 eV in the barrier (at most 8%) and up to 0.13 eV in the binding energy (29% of that one).", "definitions": "A minimum counts if the guest has pulled none of the sheet's atoms from its place and lies within 4.3 Å of the defect's axis, or else only where no other was found. A landing is the lowest such one that an atom dropped from that side relaxed into, which can lie within the sheet, or at which the proposed paths stopped at over 0.5 Å from the middle on that side, if the way from there has the same top. A barrier is the path's top over that landing, so it leaves out the energy to get away again afterwards. The binding energy is the free atom's and the empty sheet's, less that of the deepest minimum that counts, which needn't lie on the path. A height is over the sheet's middle plane, as that lies about the atom. The solid metal is hcp Co.", "empty_sheet": {"cell": "B33N33", "unstrained_lattice_constant_A": 2.499, "faces_are_alike": true, "widest_straight_channel_radius_to_the_nuclei_A": 2.84, "buckling_A": 0.01, "cell_moment_muB": {"r²SCAN+rVV10": 0.0, "HSE06+rVV10": 0.0, "rev-vdW-DF2": 0.0, "RPBE": 0.0}, "highest_filled_and_lowest_empty_level_from_the_upper_vacuum_eV": {"r²SCAN+rVV10": [-5.41, -2.42], "HSE06+rVV10": [-6.14, -2.23]}, "about": "This is the lowest form that was found from starts near the plain cut. One whose atoms have hopped to other sites could be lower.", "largest_move_as_the_opening_relaxed_A": 0.33}, "free_atom_moment_muB": {"r²SCAN+rVV10": 3.0, "HSE06+rVV10": 3.0, "rev-vdW-DF2": 3.0, "RPBE": 3.0}, "outcome": "From above the atom relaxes as far as it does from below, so no barrier was found on the way in. What holds it back is the depth of its minimum. In r²SCAN+rVV10 the opening holds the atom 4.1 eV more tightly than the perfect sheet does, so getting away costs more than passing.", "energies": {"barrier_from_above_eV": {"r²SCAN+rVV10": 0.0}, "binding_energy_eV": {"r²SCAN+rVV10": 4.87, "HSE06+rVV10": 4.38, "rev-vdW-DF2": 4.79, "RPBE": 4.32}, "deepest_minimum_over_the_solid_metal_eV": {"r²SCAN+rVV10": 0.02}, "deepest_minimum_over_an_adatom_on_the_perfect_sheet_eV": {"r²SCAN+rVV10": -4.12, "HSE06+rVV10": -4.12, "rev-vdW-DF2": -4.23, "RPBE": -4.32}}, "agreement": {"binding_energy": "The 4 functionals span 0.55 eV (11% of r²SCAN+rVV10's value), and agree on the sign."}, "landing_from_above": {"height_A": 0.0, "nearest_neighbours_A": {"N": [1.89]}, "guest_hirshfeld_moment_muB": 2.08, "guest_bader_charge_e": 0.78, "largest_move_of_a_sheet_atom_A": 0.28, "cell_moment_muB": {"r²SCAN+rVV10": 1.0, "HSE06+rVV10": 1.0, "rev-vdW-DF2": 1.0, "RPBE": 1.0}, "highest_filled_and_lowest_empty_level_from_the_upper_vacuum_eV": {"r²SCAN+rVV10": [-5.09, -3.74], "HSE06+rVV10": [-5.56, -3.64]}}, "structures": {"about": "Cartesian positions in Å, from r²SCAN+rVV10, of the guest and of 24 of the sheet's atoms about its way.", "cell": [[14.996, 0.0, 0.0], [-7.498, 12.987, 0.0], [0.0, 0.0, 14.0]], "empty": ["B -1.15 3.59 0.00", "N 0.00 2.84 0.00", "N -1.25 5.06 0.00", "B 2.54 -2.80 0.00", "N 2.46 -1.42 0.00", "B 2.79 1.61 0.00", "N 3.77 0.70 0.00", "B 1.15 3.59 0.00", "N 2.49 2.91 0.01", "N 1.25 5.06 0.00", "B 3.69 -0.80 0.00", "B 5.03 1.44 0.00", "B 3.77 3.64 0.01", "B -5.03 1.44 0.00", "N -3.77 0.70 0.00", "B -2.54 -2.80 0.00", "N -1.28 -3.61 0.00", "B -3.69 -0.80 0.00", "N -2.46 -1.42 0.00", "B -2.79 1.61 0.00", "B -3.77 3.64 -0.01", "N -2.49 2.91 -0.01", "B 0.00 -3.22 0.00", "N 1.28 -3.61 0.00"], "landing_from_above": ["Co -0.24 0.97 0.00", "B -1.24 3.61 0.00", "N -0.03 2.85 0.00", "N -1.25 5.06 0.00", "B 2.53 -2.80 0.00", "N 2.44 -1.42 0.00", "B 2.54 1.48 0.00", "N 3.72 0.72 0.00", "B 1.21 3.58 0.00", "N 2.48 2.88 0.00", "N 1.24 5.04 0.00", "B 3.67 -0.75 0.00", "B 4.99 1.44 0.00", "B 3.74 3.61 0.00", "B -4.98 1.45 0.00", "N -3.71 0.74 0.00", "B -2.51 -2.79 0.00", "N -1.27 -3.61 0.00", "B -3.67 -0.73 0.00", "N -2.43 -1.40 0.00", "B -2.52 1.50 0.00", "B -3.76 3.62 0.00", "N -2.50 2.91 0.00", "B 0.01 -3.24 0.00", "N 1.29 -3.62 0.00"]}, "run_times": ["relaxation with r²SCAN+rVV10 in our DFT code (2 atoms): 4 s on 8 vCPUs (AMD EPYC).", "starting structures, relaxed by the learned potential PET-MAD-S 1.6 (66 atoms): 75 s on 4 vCPUs (AMD EPYC).", "r²SCAN+rVV10 relaxations in our DFT code, with searches for lower electronic states, 22 runs (66 to 67 atoms): 25 to 894 s each on 16 vCPUs (AMD EPYC, Intel Xeon).", "a search for resting places and paths, by the learned potential PET-MAD-S 1.6 (67 atoms): 212 s on 8 vCPUs (AMD EPYC).", "single points in our DFT code, with searches for lower electronic states, by r²SCAN+rVV10, rev-vdW-DF2, RPBE, 3 runs (1 to 67 atoms): 45 to 257 s each on 16 vCPUs (AMD EPYC).", "HSE06+rVV10 single point in our DFT code, started from r²SCAN+rVV10's, with searches for lower electronic states, 3 runs (1 to 67 atoms): 21 to 36 s each on one H200.", "r²SCAN+rVV10 relaxation of the solid metal in our DFT code (2 atoms): 12 s on 8 vCPUs (AMD EPYC)."]}